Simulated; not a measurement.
{"formula": "Zr4IrGa", "space_group": "P4/mcc", "property": "plasma frequency and Fermi velocity", "method": {"name": "r²SCAN", "program": "The DFT code and BoltzTraP2 26.3.1", "known_error": "In our tests on 28 metals, its plasma frequencies missed the measured ones by 13% in the median and were mostly too high, most of all in the magnets Fe and FeSn, at 1.7 and 2.6 times the measured."}, "notes": ["BoltzTraP2 interpolated the bands from 2434 irreducible k-points. The sums over the Fermi surface are at 300 K, without spin–orbit coupling. The plasma frequency is Drude's, unscreened. All electrons are taken to have one mean free path λ, which isn't calculated. Correlations that make electrons heavier are left out.", "These are the figures of the magnetic order that is given, and can change much with that order."], "caution": "The crystal's structure or ground state is in some doubt; see the notes after the results.", "structure": {"cell": {"a": 6.621, "c": 5.612}, "sites": [["Zr", "8m", 0.1573, 0.3306, 0], ["Ir", "2a", 0, 0, 0.25], ["Ga", "2c", 0.5, 0.5, 0.25]], "relaxed_in": "r²SCAN", "starting_structure": "a calculated one from the Alexandria database"}, "values": {"plasma_frequency_eV": 2.34, "rms_fermi_velocity_1e5_m_per_s": 2.01, "resistivity_times_mean_free_path_1e-16_ohm_m2": 20.7, "lowest_plasma_frequency_eV": 2.29, "highest_plasma_frequency_eV": 2.46, "resistivity_times_mean_free_path_along_best_axis_1e-16_ohm_m2": 19.7, "resistivity_times_mean_free_path_along_worst_axis_1e-16_ohm_m2": 21.2}, "ground_state": {"method": "r²SCAN", "program": "dft", "energy_above_hull_meV_per_atom": 42, "magnetic_order": "antiferromagnetic", "kind_of_order_is_decided_in_this_method": false}, "notes_on_the_results": {"notes": ["The plasma frequency is 2.29 eV in the ab plane and 2.46 along c, with a root mean square of 2.34. On their own k-mesh, these sums have 1.07 states per eV and atom at the Fermi level.", "The resistivity times λ is 21.2 × 10⁻¹⁶ Ω m² in the ab plane and 19.7 along c, with a harmonic mean of 20.7.", "The remaining notes are on the crystal's structure and ground state.", "The magnetic order is undecided, since the lowest states are too close to rank with confidence. DFT often gives a metal weak moments that the real one lacks, so this one's may not be real."]}, "run_times": {"this_property": ["r²SCAN single point with band energies, 13 runs (12 atoms, 360 k-points, spin-polarised): from 27 s (bands at 63 k-points) to 67 s (bands at 609 k-points) on 16 vCPUs (AMD EPYC), summing to 11 min.", "BoltzTraP2, band interpolation and Boltzmann transport, 5 runs (12 atoms, 20 bands): from 5 s (63 irreducible k-points) to 45 s (2,434 irreducible k-points) on 4 vCPUs (AMD EPYC), summing to 68 s.", "Together these used 3.0 vCPU-hours."]}}